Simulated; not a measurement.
{"formula": "K3NpO2F5", "space_group": "I4_1/a", "property": "orbital make-up of the electronic states", "method": {"name": "r²SCAN+U (U = 1 eV on Np), with Löwdin's projections of the states", "program": "dft", "known_error": "We haven't tested it with a U on an f shell, and without a U another choice of orbitals often changes a share by 10 to 60% of itself, and typically moves a centre by 0.1 eV, or by 0.3 for an early metal's d and 0.7 for a metal's p."}, "notes": ["The DFT code projects the states on free atoms' orbitals, made orthogonal by Löwdin's method, and our own script averages over energy, so counts and shares are approximate.", "A shell's centre is the mean energy of the middle 80% of its filled states, over all its element's atoms, and its marks are the means around their 10% and 90% points. Its count includes its share of the bonds, so a formally empty shell has one too.", "What a shell has below the lowest energy that is counted, as in the 2s bands of N, O and F, is left out, so its count can be short.", "Energies are from the valence-band top, and states are counted down to −12 eV, or −17 for K 3p. A shell may have gaps between its marks, so its centre is a mean and needn't be a level. Weight in a distant band can pull a mark far out, and the centre too.", "The U lowers the filled states of the shell that it acts on and raises the empty ones, so these figures depend on its size.", "In reality the 5f states of Np are much changed by spin–orbit coupling and by correlation, which are left out, so their figures are only a rough guide.", "The shares of the highest filled and the lowest empty state are means over any states that are degenerate with them. Those within 0.3 eV can differ, since a flatter band nearby can outweigh that state.", "The rest of the states lies in shells that aren't named, such as most elements' outer s, or in no orbital, as between the atoms. Most metals' empty p shells aren't projected on, so their neighbours' counts and shares take in part of that weight.", "The d shell of Np is wide enough to take in part of the neighbours' states, so its weight in the filled states can be too high.", "The remaining notes are on the crystal's structure and ground state.", "The ground state's moments on neptunium are the spins alone, without the orbital moments that spin–orbit coupling brings. The real moments on neptunium, and their order, may be quite different, or they may vanish.", "With spin–orbit coupling a gap in r²SCAN+U is usually too narrow, so it needn't be nearer the real one than the gap without.", "r²SCAN+U can choose the wrong magnetic order, or give one to a crystal that really has none."], "caution": "The crystal's structure or ground state is in some doubt; see the notes after the results.", "structure": {"origin_choice": 2, "cell": {"a": 9.099, "c": 18.012}, "sites": [["K", "4a", 0, 0.25, 0.125], ["K", "4b", 0, 0.25, 0.625], ["K", "16f", 0.2066, 0.0137, 0.4854], ["Np", "8e", 0, 0.25, 0.3512], ["O", "16f", 0.0445, 0.4419, 0.8993], ["F", "8e", 0, 0.25, 0.4794], ["F", "16f", 0.0195, 0.3962, 0.2519], ["F", "16f", 0.0549, 0.4799, 0.3933]], "relaxed_in": "r²SCAN+U (U = 1 eV on Np)", "starting_structure": "a measured one from the Crystallography Open Database"}, "values": {"filled_shells": {"K 3p": {"electrons_per_atom": 6.0, "centre_eV": -10.91, "lower_mark_eV": -11.1, "upper_mark_eV": -10.6}, "Np 6d": {"electrons_per_atom": 1.5, "centre_eV": -3.46, "lower_mark_eV": -3.7, "upper_mark_eV": -2.9}, "Np 5f": {"electrons_per_atom": 3.5, "centre_eV": -1.65, "lower_mark_eV": -2.9, "upper_mark_eV": 0.0}, "O 2p": {"electrons_per_atom": 4.3, "centre_eV": -2.48, "lower_mark_eV": -3.6, "upper_mark_eV": -1.4}, "F 2p": {"electrons_per_atom": 5.6, "centre_eV": -2.35, "lower_mark_eV": -3.5, "upper_mark_eV": -1.4}}, "shares_within_0.3_eV_of_the_valence_band_top_percent": {"Np 5f": 89, "F 2p": 11, "the rest": 1}, "shares_within_0.3_eV_of_the_conduction_band_bottom_percent": {"Np 5f": 91, "F 2p": 7, "O 2p": 1, "the rest": 1}, "shares_of_the_highest_filled_state_percent": {"Np 5f": 89, "F 2p": 11, "the rest": 1}, "shares_of_the_lowest_empty_state_percent": {"Np 5f": 88, "F 2p": 8, "O 2p": 1, "Np 6d": 1, "the rest": 2}, "other_spins_edge_below_the_valence_band_top_eV": 0.68, "other_spins_edge_above_the_conduction_band_bottom_eV": 0.29, "top_and_bottom_have_opposite_spins": false}, "ground_state": {"method": "r²SCAN+U", "program": "dft", "energy_above_hull_meV_per_atom": 0, "magnetic_order": "ferromagnetic", "kind_of_order_is_decided_in_this_method": false}, "notes_on_the_results": {"notes": ["The highest energy at which K 3p holds most of the states is −10.52 eV, and the next band begins 6.55 eV above that.", "The remaining notes are on the crystal's structure and ground state.", "The magnetic order is undecided, since the lowest states are too close to rank with confidence.", "The electrons with a U may settle in several states, and this is the lowest that a search found in this cell.", "The ground state's band edges weren't searched for again with spin–orbit coupling, so its gap with that may be too wide."]}, "run_times": {"this_property": ["r²SCAN+U single point with density of states (44 atoms, 3×3×3 k-mesh, 7×7×7 k-mesh for the density of states, spin-polarised): 4.0 min on 16 vCPUs (AMD EPYC)."]}}